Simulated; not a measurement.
{"formula": "Ca3Rh2Cu", "space_group": "P4/mmm", "property": "relaxed structure and formation energy", "method": {"name": "r²SCAN", "program": "dft", "known_error": "On alloys and other crystals with few anions or none in our tests, it missed measured formation enthalpies by 0.05 eV per atom and volumes by 1.5% on average. Its competing phases and elements may have used any of our builds. Put on one zero, their energies agreed within 0.13 meV per atom in nine of ten, but about one magnetic run in fifty ended in another state."}, "notes": ["The hull is built from a list of measured and predicted phases of these elements, in the same method. Most of those were relaxed by a learned potential and then loosely by DFT, which in a few left the potential's cell as it was.", "In our tests the cohesive energies of 22 transition metals missed by 0.4 eV per atom on average, and a compound carries its elements' errors in proportion.", "The states at the Fermi level are averaged over about 0.1 eV.", "A label such as Ca1 counts that element's sites, in the structure's order.", "The formation energy is relative to fcc Ca, fcc Rh and fcc Cu.", "Our list of phases has no other structure of this formula, so none was compared."], "values": {"formation_energy_eV_per_atom": -0.206, "energy_above_hull_meV_per_atom": 143, "cohesive_energy_eV_per_atom": 3.71, "band_gap_eV": 0.0, "states_at_fermi_level_per_eV_per_atom": 0.4, "unenhanced_sommerfeld_coefficient_mJ_per_K2_per_mol_of_atoms": 0.94, "density_g_per_cm3": 5.29, "volume_Å3_per_atom": 20.38, "magnetic_order": "none", "dimensions_of_bonding": 3, "is_polar": false, "nearest_neighbours_Å": {"Ca–Rh": 2.91, "Ca–Cu": 3.06}, "neighbours": {"Rh": "8 Ca (4 at 2.91 and 4 at 2.98 Å) and 4 Rh at 3.37 Å", "Cu": "8 Ca at 3.06 Å and 4 Cu at 3.37 Å", "Ca1": "8 Rh at 2.98 Å and 6 Ca (4 at 3.37 and 2 at 3.46 Å)", "Ca2": "4 Rh at 2.91 Å, 4 Cu at 3.06 Å and 5 Ca (4 at 3.37 and 1 at 3.46 Å)"}, "shortest_distances_of_other_pairs_Å": {"Rh–Cu": 3.58}, "lowest_mixture_of_other_formulas": [{"formula": "Ca5Rh2", "space_group": "C2/c", "share_of_atoms": 0.438, "formation_energy_eV_per_atom": -0.333, "structure_is_from": "Alexandria"}, {"formula": "CaRhCu", "space_group": "Imma", "share_of_atoms": 0.438, "formation_energy_eV_per_atom": -0.35, "structure_is_from": "Alexandria"}, {"formula": "Ca2Rh3Cu", "space_group": "R-3m", "share_of_atoms": 0.125, "formation_energy_eV_per_atom": -0.401, "structure_is_from": "Alexandria"}], "energy_above_that_mixture_meV_per_atom": 143}, "structure": {"cell": {"a": 3.371, "c": 10.759}, "sites": [["Rh", "2g", 0, 0, 0.3332], ["Cu", "1a", 0, 0, 0], ["Ca", "1d", 0.5, 0.5, 0.5], ["Ca", "2h", 0.5, 0.5, 0.1785]], "relaxed_in": "r²SCAN", "before_relaxation": {"source": "a guess, made by putting other elements into a known structure and scaling its cell", "space_group": "P4/mmm", "cell": {"a": 3.459, "c": 10.205}, "sites": [["Rh", "2g", 0, 0, 0.3369], ["Cu", "1a", 0, 0, 0], ["Ca", "1d", 0.5, 0.5, 0.5], ["Ca", "2h", 0.5, 0.5, 0.2]]}}, "notes_on_the_results": {"notes": ["DFT reaches this structure both by itself and after a learned potential has taken the relaxation's first steps. No distortion of lower symmetry was looked for, except any that an order of spins or orbitals brings, so the crystal may be unstable against one.", "No lower state came from starting with parallel spins."]}, "run_times": {"relaxation_and_ground_state": ["The learned potential PET-MAD, first guess at the structure, which DFT may not use (6 atoms): 13 s on 4 vCPUs (AMD EPYC).", "r²SCAN single point, 6 runs (6 atoms): from 4 s (256 k-points, light settings) to 13 s (100 k-points, spin-polarised) on 4 vCPUs (AMD EPYC), summing to 58 s.", "r²SCAN relaxation, 3 runs (6 atoms): from 9 s (128 k-points, 5 steps) to 16 s (324 k-points, 7 steps) on 4 vCPUs (AMD EPYC), summing to 38 s.", "r²SCAN single point with band energies (6 atoms, 384 k-points, bands at 168 k-points): 14 s on 4 vCPUs (AMD EPYC).", "Together these used 8.2 vCPU-minutes."]}}